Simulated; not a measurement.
{"formula": "C16H12ClFN2", "space_group": "P-1", "property": "relaxed structure and formation energy", "method": {"name": "r²SCAN+rVV10", "program": "dft", "known_error": "On molecular and organic crystals with hydrogen in our tests, none with a Hubbard U, it put 14 formation energies 0.1 eV per atom below their measured enthalpies, and made volumes 5% too small, on average. Its competing phases and elements may have used any of our builds. Put on one zero, their energies agreed within 0.13 meV per atom in nine of ten, but about one magnetic run in fifty ended in another state."}, "notes": ["The hull is built from a list of measured and predicted phases of these elements, in the same method. Most of those were relaxed by a learned potential and then loosely by DFT, which in a few left the potential's cell as it was.", "The formation energy leaves out zero-point energy, which matters with so much hydrogen, and in our tests those of compounds rich in N–H bonds lay 0.06 to 0.19 eV per atom below their measured enthalpies.", "The cohesive energy is relative to free atoms, and not to free molecules.", "An organic compound can lie far above the hull and still keep, since its bonds change only over high barriers.", "The groups are judged by their atoms' distances, and leave out bonds to metals.", "A label such as C1 counts that element's sites, in the structure's order.", "The formation energy is relative to graphite, H₂ molecules, N₂ molecules, Cl₂ molecules and F₂ molecules.", "Our list of phases has no other structure of this formula, so none was compared."], "caution": "Some of these results are doubtful; see the notes after them.", "values": {"formation_energy_eV_per_atom": -0.084, "energy_above_hull_meV_per_atom": 269, "cohesive_energy_eV_per_atom": 5.18, "band_gap_eV": 1.86, "gap_is_direct": true, "least_direct_gap_eV": 1.86, "density_g_per_cm3": 1.48, "volume_Å3_per_atom": 10.05, "magnetic_order": "none", "covalent_groups_of_non_metals_per_formula_unit": {"C16H12ClFN2": 1}, "dimensions_of_bonding": 0, "is_polar": false, "nearest_neighbours_Å": {"H–N": 1.01, "C–H": 1.08, "C–N": 1.3, "C–F": 1.36, "C–C": 1.37, "C–Cl": 1.75}, "neighbours": {"C1, C5, C6, C8, C10, C12, C13, C14 and C16": "1 H at 1.08 to 1.09 Å and 2 C at 1.37 to 1.41 Å (C–C–C 119 to 121°)", "C2 and C3": "3 C at 1.37 to 1.51 Å", "C4": "1 N at 1.30 Å, 1 C at 1.42 Å (N–C–C 126°) and 1 Cl at 1.75 Å", "C7 and C15": "1 N at 1.36 to 1.37 Å and 2 C at 1.41 to 1.42 Å", "C9": "2 H at 1.09 Å (105° apart), 1 N at 1.43 Å and 1 C at 1.51 Å (N–C–C 114°)", "C11": "1 F at 1.36 Å and 2 C at 1.38 Å", "H1, H2, H3, H4, H5, H6, H7, H8, H9, H10 and H12": "1 C at 1.08 to 1.09 Å", "H11": "1 N at 1.01 Å, facing 1 N at 2.09 Å (N–H···N 163°)", "N1": "2 C at 1.30 and 1.36 Å (118° apart)", "N2": "1 H at 1.01 Å and 2 C at 1.37 and 1.43 Å (C–N–C 122°)", "Cl": "1 C at 1.75 Å", "F": "1 C at 1.36 Å"}, "lowest_mixture_of_other_formulas": [{"formula": "C", "share_of_atoms": 0.469}, {"formula": "NH4Cl", "space_group": "P-43m", "share_of_atoms": 0.188, "formation_energy_eV_per_atom": -0.706, "structure_is_from": "the Materials Project"}, {"formula": "NH4F", "space_group": "P-43m", "share_of_atoms": 0.188, "formation_energy_eV_per_atom": -0.962, "structure_is_from": "our own calculations"}, {"formula": "CH4", "space_group": "I-43m", "share_of_atoms": 0.156, "formation_energy_eV_per_atom": -0.258, "structure_is_from": "the Materials Project"}], "energy_above_that_mixture_meV_per_atom": 269}, "structure": {"cell": {"a": 7.267, "b": 8.782, "c": 11.345, "alpha": 68.79, "beta": 74.91, "gamma": 76.15}, "sites": [["C", "2i", 0.0012, 0.0876, 0.1084], ["C", "2i", 0.0257, 0.7605, 0.991], ["C", "2i", 0.0942, 0.4709, 0.8333], ["C", "2i", 0.1018, 0.4674, 0.1767], ["C", "2i", 0.1276, 0.3222, 0.9278], ["C", "2i", 0.1544, 0.9886, 0.8187], ["C", "2i", 0.2159, 0.6868, 0.013], ["C", "2i", 0.2107, 0.8365, 0.3878], ["C", "2i", 0.2551, 0.5631, 0.7446], ["C", "2i", 0.2911, 0.7283, 0.3173], ["C", "2i", 0.3216, 0.861, 0.4597], ["C", "2i", 0.3422, 0.9168, 0.8419], ["C", "2i", 0.3732, 0.7679, 0.9372], ["C", "2i", 0.4103, 0.3263, 0.6079], ["C", "2i", 0.4818, 0.6434, 0.3187], ["C", "2i", 0.4907, 0.2183, 0.5369], ["H", "2i", 0.0636, 0.9008, 0.3884], ["H", "2i", 0.1463, 0.032, 0.1253], ["H", "2i", 0.1348, 0.1056, 0.7425], ["H", "2i", 0.2055, 0.7066, 0.2614], ["H", "2i", 0.2278, 0.6094, 0.6462], ["H", "2i", 0.2496, 0.6739, 0.769], ["H", "2i", 0.2754, 0.267, 0.9385], ["H", "2i", 0.2634, 0.3893, 0.6036], ["H", "2i", 0.4086, 0.1972, 0.4788], ["H", "2i", 0.4629, 0.9791, 0.7827], ["H", "2i", 0.4693, 0.5129, 0.2034], ["H", "2i", 0.5169, 0.7075, 0.9538], ["N", "2i", 0.2492, 0.5391, 0.1069], ["N", "2i", 0.444, 0.467, 0.7484], ["Cl", "2i", 0.1544, 0.2783, 0.2952], ["F", "2i", 0.2411, 0.9641, 0.5313]], "relaxed_in": "r²SCAN+rVV10", "before_relaxation": {"source": "a measured one from the Crystallography Open Database", "space_group": "P-1", "cell": {"a": 7.366, "b": 8.897, "c": 11.513, "alpha": 68.7, "beta": 74.47, "gamma": 75.44}, "sites": [["C", "2i", 0.0016, 0.0918, 0.1059], ["C", "2i", 0.0246, 0.758, 0.9933], ["C", "2i", 0.0953, 0.4689, 0.8331], ["C", "2i", 0.0992, 0.4698, 0.1782], ["C", "2i", 0.1281, 0.3227, 0.9271], ["C", "2i", 0.1521, 0.982, 0.8221], ["C", "2i", 0.2115, 0.6855, 0.0157], ["C", "2i", 0.2135, 0.8366, 0.3881], ["C", "2i", 0.2546, 0.56, 0.7459], ["C", "2i", 0.2937, 0.729, 0.3185], ["C", "2i", 0.3238, 0.8612, 0.4572], ["C", "2i", 0.3383, 0.9098, 0.8456], ["C", "2i", 0.3683, 0.7637, 0.9405], ["C", "2i", 0.4097, 0.3241, 0.6111], ["C", "2i", 0.4835, 0.6458, 0.3182], ["C", "2i", 0.4901, 0.2166, 0.5407], ["H", "2i", 0.0879, 0.891, 0.3882], ["H", "2i", 0.1236, 0.0432, 0.1223], ["H", "2i", 0.1338, 0.0806, 0.7572], ["H", "2i", 0.2208, 0.7116, 0.2714], ["H", "2i", 0.2343, 0.5977, 0.6593], ["H", "2i", 0.2487, 0.6557, 0.7692], ["H", "2i", 0.2526, 0.276, 0.9385], ["H", "2i", 0.2834, 0.3765, 0.6111], ["H", "2i", 0.4191, 0.1979, 0.4932], ["H", "2i", 0.4413, 0.9616, 0.7965], ["H", "2i", 0.4905, 0.5291, 0.2025], ["H", "2i", 0.4913, 0.7165, 0.9552], ["N", "2i", 0.2457, 0.5393, 0.1097], ["N", "2i", 0.4421, 0.462, 0.7506], ["Cl", "2i", 0.1512, 0.2841, 0.2955], ["F", "2i", 0.2435, 0.9653, 0.5271]]}}, "measured": ["Measured at 100 K: a = 7.366 Å, b = 8.897 Å, c = 11.513 Å, α = 68.70°, β = 74.47° and γ = 75.44° (Jasinski et al., Acta Crystallographica E, 2010; COD 2227320). The relaxed volume is 3.6% smaller. In the measured cell, the relaxed fractional coordinates put every atom but H within 0.07 Å of its measured place, and every H within 0.24 Å. A measured place of H is often rough, above all where it was found with X-rays, which hardly see H and put it too near the atom that it is bonded to."], "notes_on_the_results": {"notes": ["DFT reaches this structure both by itself and after a learned potential has taken the relaxation's first steps. No distortion of lower symmetry was looked for, except any that an order of spins or orbitals brings, so the crystal may be unstable against one.", "The strongest bonds, judged by their lengths, form separate C₁₆H₁₂N₂ClF groups, and the shortest contact between those is H–N at 2.09 Å. Between atoms other than H it is N–N at 3.07 Å.", "The NH₄F in the mixture lies 11 meV per atom below a measured form, which is in space group P6_3mc (COD 2107259).", "No moments survive from a start with parallel spins.", "The band gap is direct, at the zone-boundary point k = (0, 0.5, 0). Here k is in the reciprocal axes of the conventional cell.", "In our tests on crystals of molecules, so narrow a gap in r²SCAN+rVV10 was typically 25 to 40% narrower than HSE06's, which may itself be too narrow."]}, "run_times": {"relaxation_and_ground_state": ["The learned potential PET-MAD, first guess at the structure, which DFT may not use (64 atoms): 19 s on 4 vCPUs (Intel Xeon).", "r²SCAN+rVV10 single point, 2 runs (64 atoms, 18 k-points, spin-polarised): 26 to 28 s each on 16 vCPUs (Intel Xeon).", "r²SCAN+rVV10 relaxation, 4 runs (64 atoms): from 24 s (12 k-points, 11 steps) to 43 s (18 k-points, 15 steps) on 16 vCPUs (Intel Xeon), summing to 2.1 min.", "r²SCAN+rVV10 single point with band energies, 3 runs (64 atoms, 18 k-points): from 25 s (bands at 30 k-points) to 64 s (bands at 47 k-points) on 16 vCPUs (Intel Xeon), summing to 2.1 min.", "Together these used 82 vCPU-minutes."]}}